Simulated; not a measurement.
{"material": "YIn on GaN(000-1)", "family": "contacts to nitride semiconductors", "design": {"semiconductor": "GaN", "face": "(000-1)", "contact": "YIn"}, "name": "YIn on GaN(000-1)", "semiconductor": "GaN", "semiconductor_face": "(000-1)", "contact": "YIn", "contact_structure": "relaxed from COD 1539397", "contact_space_group": "Pm-3m", "spin": "none, so any magnetic order is left out", "terminating_element": null, "segregated_element": null, "method": "Periodic cells of alternating semiconductor and contact, each with two interfaces and its own orientation of the contact, which takes the strain. The learned potential PET-MAD chose each cell's endings and arrangement. Our DFT code then relaxed all but the semiconductor's middle in r²SCAN (PAW, 480 eV). A barrier joins r²SCAN's Fermi level to the bulk's HSE06 band edges through the electrostatic potential in that middle, with spin–orbit coupling in the valence edge. It is the named face's, and the interface energy is the mean of that face's and the opposite one's. The interface energy is against the bulk semiconductor and the strained contact, whose strain energy is the learned potential's, at the chemical potentials given, which are in the middle of any range that is left free, and against the pure element for any added atoms. That with no reservoir has each cell at the potentials that favour it least, of those that the two crystals allow. A relaxation has settled once its forces are under 0.12 eV/Å and the next step promises under 0.03 eV, or once they are under 0.35 eV/Å and two steps have gained under 0.03 eV.", "check_against_measurements": {"summary": "This method failed its comparison with measurements on such contacts. Against published electron barriers of 13 contacts on GaN and AlN, it was 1.16 eV off (root mean square), though studies of n-type and p-type layers differ by more than that among themselves. Within one study, the difference between two contacts was 1.00 eV off, which is worse than the 0.42 eV of predicting none. AlGaN₂, BN, most compounds and interface energies are unchecked. That comparison came before the search was made to favour stoichiometric faces, and a rerun of most of its cases was still worse than predicting none. The calculated gaps of GaN and AlN are 3.15 and 5.61 eV, against a measured 3.43 (Liu et al., MRS Proceedings) and 6.02 (Physical Review B 82, 075208, 2010). So these values are this method's, and aren't known to be a real contact's.", "properties": {}}, "notes": ["on this polar face the barrier is rough, as the potential's slope in the semiconductor's middle is followed in a straight line to the face", "every interface is clean and at 0 K; the search lets the outer 3 to 4 Å of each crystal mix, which for a reactive metal can take up most or all of the contact, as that may be only 11 Å thick", "the search is short and can miss the lowest arrangement, and the barriers have no image lowering or band bending", "the k-mesh is shifted to leave out the zone's centre, so states at a band's very edge aren't sampled; a negative barrier means that the Fermi level lies in the band, and its size is rough", "VASP supplied the band edges' small steps from the k-mesh to the true extrema, and the spin–orbit shift", "in choosing the cells, any more or less N than a stoichiometric face has was priced at whichever end of the semiconductor's range of chemical potentials favours it least", "the search could add or remove outer atoms, so the element that meets the contact needn't be the one that usually ends this face"], "caution": "Some of these results are doubtful; see the notes after them.", "electron_barrier_eV": 0.48, "hole_barrier_eV": 2.67, "hse06_band_gap_eV": 3.15, "interface_energy_J_per_m2": 0.28, "interface_energy_with_no_reservoir_J_per_m2": 1.07, "values_are": "means over the cells", "cells_without_a_result": 0, "barrier_standard_error_eV": 0.19, "barrier_standard_error_is": "from the 0.27 eV by which such a contact's cells usually scatter", "chemical_potentials_against_the_elements_eV": {"Ga": -0.65, "N": -0.65, "Y": -0.62, "In": -0.62}, "cells": [{"contact_face": "(100)", "contact_strains_percent": [4.0, 0.1], "area_angstrom2": 44.0, "formula": "Ga39In12N42Y16", "electron_barrier_eV": 0.37, "hole_barrier_eV": 2.79, "interface_energy_J_per_m2": 0.36, "rough_electron_barrier_at_the_opposite_face_eV": 0.6, "depth_of_the_deepest_atom_whose_bonding_differs_from_the_bulks_angstrom": 5.5, "k_mesh": [6, 4, 1], "largest_force_eV_per_angstrom": 0.068, "relaxation_settled": true, "thickest_mixed_layer_angstrom": 0.8, "contact_atoms": 28, "contact_atoms_over_3.6_angstrom_from_the_semiconductors": 19, "structure_from_the_learned_potential": {"lattice_angstrom": [[4.783, 2.761, 0.0], [-6.377, 5.523, 0.0], [0.477, 0.136, 38.926]], "species": ["In", "In", "In", "Y", "Y", "Y", "N", "N", "Ga", "N", "Ga", "N", "N", "Ga", "N", "N", "Ga", "Ga", "Ga", "Ga", "Ga", "Ga", "Ga", "N", "N", "N", "N", "N", "Ga", "Ga", "Ga", "Ga", "Ga", "N", "N", "N", "N", "N", "Ga", "Ga", "Ga", "Ga", "Ga", "N", "N", "N", "N", "N", "Ga", "Ga", "Ga", "Ga", "Ga", "N", "N", "N", "N", "N", "Ga", "Ga", "Ga", "Ga", "Ga", "N", "N", "N", "N", "N", "Ga", "Ga", "Ga", "Ga", "Ga", "N", "N", "N", "N", "N", "Ga", "Ga", "Ga", "Y", "Ga", "N", "N", "N", "N", "N", "Y", "Y", "Y", "In", "In", "In", "Y", "Y", "Y", "In", "In", "In", "Y", "Y", "Y", "In", "In", "In", "Y", "Y", "Y"], "cartesian_positions_angstrom": [[-2.57, 4.142, -13.63], [-1.192, 7.995, -13.363], [1.331, 3.126, -13.062], [0.056, 5.694, -11.422], [-1.224, 2.14, -11.358], [-3.349, 6.269, -11.258], [-2.665, 3.949, -11.336], [-1.366, 7.363, -10.956], [-2.767, 3.885, -9.294], [0.337, 5.646, -9.034], [-1.344, 6.907, -8.959], [-1.125, 2.797, -9.196], [-2.968, 5.793, -9.088], [0.402, 3.784, -8.561], [1.815, 2.912, -7.61], [0.233, 0.097, -7.649], [3.463, 4.177, -7.749], [-4.227, 6.363, -7.712], [-3.244, 5.576, -5.636], [-1.566, 2.69, -5.664], [0.024, 5.538, -5.195], [0.032, -0.016, -5.583], [1.612, 2.788, -5.548], [-4.836, 6.486, -4.844], [-3.147, 3.7, -4.926], [-1.596, 6.434, -4.919], [3.212, 3.622, -4.854], [-0.001, 3.686, -4.919], [-4.783, 6.443, -2.917], [-3.188, 3.682, -2.917], [-1.594, 6.443, -2.917], [3.188, 3.682, -2.917], [0.0, 3.682, -2.917], [-3.188, 5.522, -2.277], [-1.594, 2.761, -2.277], [0.0, 5.522, -2.277], [0.0, 0.0, -2.277], [1.594, 2.761, -2.277], [-3.188, 5.522, -0.32], [-1.594, 2.761, -0.32], [0.0, 5.522, -0.32], [0.0, 0.0, -0.32], [1.594, 2.761, -0.32], [-4.783, 6.443, 0.32], [-3.188, 3.682, 0.32], [-1.594, 6.443, 0.32], [3.188, 3.682, 0.32], [0.0, 3.682, 0.32], [-4.783, 6.443, 2.277], [-3.188, 3.682, 2.277], [-1.594, 6.443, 2.277], [3.188, 3.682, 2.277], [0.0, 3.682, 2.277], [-3.188, 5.522, 2.917], [-1.594, 2.761, 2.917], [0.0, 5.522, 2.917], [0.0, 0.0, 2.917], [1.594, 2.761, 2.917], [-3.194, 5.521, 4.849], [-1.597, 2.766, 4.86], [0.005, 5.516, 4.862], [0.002, 0.014, 4.874], [1.6, 2.767, 4.853], [-4.765, 6.46, 5.521], [-3.19, 3.688, 5.529], [-1.599, 6.434, 5.478], [3.175, 3.695, 5.518], [0.003, 3.67, 5.522], [-1.619, 6.451, 7.392], [0.01, 3.641, 7.454], [-3.186, 3.693, 7.466], [3.183, 3.688, 7.459], [1.612, 0.953, 7.459], [-6.366, 5.524, 7.98], [-0.032, 5.508, 8.044], [-1.599, 2.769, 8.156], [-3.183, 5.534, 8.176], [1.607, 2.782, 8.22], [-0.064, 5.379, 9.918], [-1.666, 2.814, 10.096], [-3.13, 5.432, 10.129], [-6.197, 5.449, 10.18], [1.687, 2.878, 10.217], [-3.347, 3.607, 10.705], [-0.003, 3.666, 10.896], [1.869, 1.111, 10.999], [3.228, 3.831, 10.975], [-1.546, 6.14, 11.057], [0.308, 5.597, 12.59], [-0.432, 2.106, 12.68], [-3.146, 6.707, 12.784], [-5.456, 5.246, 14.559], [-2.208, 4.11, 14.628], [1.922, 3.594, 14.636], [-3.16, 6.725, 16.463], [0.131, 5.537, 16.436], [-0.41, 2.027, 16.463], [-5.425, 5.25, 18.29], [-2.255, 4.113, 18.255], [1.911, 3.584, 18.259], [-3.126, 6.752, 20.027], [0.151, 5.51, 20.058], [-0.442, 2.043, 20.051], [-5.413, 5.273, 21.851], [-2.221, 4.171, 21.785], [1.884, 3.515, 21.813], [-3.145, 6.777, 23.691], [0.326, 5.54, 23.716], [-0.555, 1.998, 23.71]]}, "structure_relaxed_in_r2scan": {"lattice_angstrom": [[4.783, 2.761, 0.0], [-6.377, 5.523, 0.0], [0.487, 0.162, 38.78]], "species": ["In", "In", "In", "Y", "Y", "Y", "N", "N", "Ga", "N", "Ga", "N", "N", "Ga", "N", "N", "Ga", "Ga", "Ga", "Ga", "Ga", "Ga", "Ga", "N", "N", "N", "N", "N", "Ga", "Ga", "Ga", "Ga", "Ga", "N", "N", "N", "N", "N", "Ga", "Ga", "Ga", "Ga", "Ga", "N", "N", "N", "N", "N", "Ga", "Ga", "Ga", "Ga", "Ga", "N", "N", "N", "N", "N", "Ga", "Ga", "Ga", "Ga", "Ga", "N", "N", "N", "N", "N", "Ga", "Ga", "Ga", "Ga", "Ga", "N", "N", "N", "N", "N", "Ga", "Ga", "Ga", "Y", "Ga", "N", "N", "N", "N", "N", "Y", "Y", "Y", "In", "In", "In", "Y", "Y", "Y", "In", "In", "In", "Y", "Y", "Y", "In", "In", "In", "Y", "Y", "Y"], "cartesian_positions_angstrom": [[-2.589, 4.103, -13.555], [-1.214, 7.957, -13.293], [1.312, 3.17, -13.061], [0.05, 5.692, -11.378], [-1.209, 2.135, -11.307], [-3.357, 6.273, -11.259], [-2.671, 3.954, -11.265], [-1.36, 7.393, -10.906], [-2.791, 3.901, -9.255], [0.3, 5.657, -8.954], [-1.359, 6.904, -8.932], [-1.15, 2.782, -9.133], [-3.005, 5.822, -9.073], [0.406, 3.773, -8.583], [1.826, 2.918, -7.583], [0.235, 0.116, -7.616], [3.454, 4.161, -7.736], [-4.247, 6.387, -7.715], [-3.239, 5.58, -5.637], [-1.569, 2.693, -5.645], [0.024, 5.539, -5.226], [0.038, -0.01, -5.581], [1.619, 2.788, -5.551], [-4.836, 6.486, -4.828], [-3.15, 3.702, -4.912], [-1.588, 6.441, -4.904], [3.21, 3.62, -4.836], [0.005, 3.689, -4.906], [-4.783, 6.443, -2.917], [-3.188, 3.682, -2.917], [-1.594, 6.443, -2.917], [3.188, 3.682, -2.917], [0.0, 3.682, -2.917], [-3.188, 5.522, -2.277], [-1.594, 2.761, -2.277], [0.0, 5.522, -2.277], [0.0, 0.0, -2.277], [1.594, 2.761, -2.277], [-3.188, 5.522, -0.32], [-1.594, 2.761, -0.32], [0.0, 5.522, -0.32], [0.0, 0.0, -0.32], [1.594, 2.761, -0.32], [-4.783, 6.443, 0.32], [-3.188, 3.682, 0.32], [-1.594, 6.443, 0.32], [3.188, 3.682, 0.32], [0.0, 3.682, 0.32], [-4.783, 6.443, 2.277], [-3.188, 3.682, 2.277], [-1.594, 6.443, 2.277], [3.188, 3.682, 2.277], [0.0, 3.682, 2.277], [-3.188, 5.522, 2.917], [-1.594, 2.761, 2.917], [0.0, 5.522, 2.917], [0.0, 0.0, 2.917], [1.594, 2.761, 2.917], [-3.193, 5.52, 4.86], [-1.596, 2.762, 4.87], [0.005, 5.514, 4.87], [0.002, 0.011, 4.882], [1.602, 2.764, 4.863], [-4.768, 6.455, 5.516], [-3.19, 3.685, 5.519], [-1.596, 6.436, 5.474], [3.181, 3.691, 5.514], [0.004, 3.669, 5.512], [-1.613, 6.447, 7.406], [0.012, 3.643, 7.462], [-3.185, 3.686, 7.473], [3.187, 3.687, 7.478], [1.612, 0.95, 7.475], [-6.362, 5.519, 7.999], [-0.028, 5.504, 8.036], [-1.595, 2.77, 8.136], [-3.178, 5.527, 8.142], [1.608, 2.782, 8.193], [-0.056, 5.381, 9.932], [-1.66, 2.827, 10.108], [-3.125, 5.429, 10.118], [-6.201, 5.455, 10.23], [1.683, 2.879, 10.23], [-3.351, 3.608, 10.683], [-0.006, 3.658, 10.869], [1.899, 1.108, 10.938], [3.219, 3.847, 10.941], [-1.542, 6.121, 11.024], [0.279, 5.574, 12.628], [-0.478, 2.101, 12.736], [-3.158, 6.684, 12.784], [-5.492, 5.258, 14.55], [-2.218, 4.107, 14.601], [1.893, 3.544, 14.591], [-3.162, 6.707, 16.429], [0.161, 5.53, 16.409], [-0.474, 2.019, 16.445], [-5.444, 5.259, 18.249], [-2.258, 4.128, 18.219], [1.874, 3.514, 18.222], [-3.125, 6.725, 20.008], [0.185, 5.51, 20.028], [-0.518, 2.036, 20.024], [-5.442, 5.281, 21.837], [-2.229, 4.177, 21.799], [1.828, 3.441, 21.815], [-3.156, 6.759, 23.676], [0.291, 5.537, 23.675], [-0.596, 1.973, 23.684]]}}, {"contact_face": "(111)", "contact_strains_percent": [4.0, 4.0], "area_angstrom2": 26.4, "formula": "Ga24In5N26Y7", "electron_barrier_eV": 0.59, "hole_barrier_eV": 2.56, "interface_energy_J_per_m2": 0.2, "rough_electron_barrier_at_the_opposite_face_eV": 0.64, "k_mesh": [6, 6, 1], "largest_force_eV_per_angstrom": 0.115, "relaxation_settled": true, "thickest_mixed_layer_angstrom": 1.7, "contact_atoms": 12, "contact_atoms_over_3.6_angstrom_from_the_semiconductors": 5, "structure_from_the_learned_potential": {"lattice_angstrom": [[4.783, 2.761, 0.0], [-4.783, 2.761, 0.0], [-1.456, -0.618, 34.222]], "species": ["In", "Y", "In", "Y", "N", "Ga", "N", "N", "Ga", "N", "Ga", "Ga", "Ga", "Ga", "N", "N", "N", "Ga", "Ga", "Ga", "N", "N", "N", "Ga", "Ga", "Ga", "N", "N", "N", "Ga", "Ga", "Ga", "N", "N", "N", "Ga", "Ga", "Ga", "N", "N", "N", "Ga", "Ga", "Ga", "N", "N", "N", "Ga", "Ga", "Ga", "N", "N", "N", "Y", "Y", "N", "In", "Y", "In", "Y", "In", "Y"], "cartesian_positions_angstrom": [[-1.76, 3.065, -13.336], [1.39, 2.986, -11.757], [4.638, 3.068, -10.722], [-1.676, 2.902, -10.277], [0.329, 3.768, -10.019], [0.12, 3.732, -8.081], [-1.596, 2.766, -7.661], [1.619, 2.765, -7.41], [-1.57, 0.81, -8.157], [0.002, 5.515, -7.378], [-3.321, 3.756, -8.146], [-1.597, 2.762, -5.569], [0.002, -0.0, -5.452], [1.605, 2.76, -5.467], [-3.17, 3.674, -4.884], [3.19, 3.702, -4.884], [-0.012, 3.667, -4.892], [-3.188, 3.682, -2.917], [3.188, 3.682, -2.917], [0.0, 3.682, -2.917], [-1.594, 2.761, -2.277], [0.0, 0.0, -2.277], [1.594, 2.761, -2.277], [-1.594, 2.761, -0.32], [0.0, 0.0, -0.32], [1.594, 2.761, -0.32], [-3.188, 3.682, 0.32], [3.188, 3.682, 0.32], [0.0, 3.682, 0.32], [-3.188, 3.682, 2.277], [3.188, 3.682, 2.277], [0.0, 3.682, 2.277], [-1.594, 2.761, 2.917], [0.0, 0.0, 2.917], [1.594, 2.761, 2.917], [-1.594, 2.765, 4.859], [0.002, 0.002, 4.859], [1.595, 2.765, 4.859], [-3.189, 3.686, 5.516], [3.191, 3.684, 5.512], [-0.001, 3.682, 5.515], [-1.589, 0.925, 7.442], [-0.003, 3.68, 7.448], [1.592, 0.93, 7.449], [1.6, 2.777, 8.109], [0.004, 5.52, 8.108], [-1.605, 2.759, 8.108], [0.02, 5.454, 10.026], [1.648, 2.83, 10.031], [-1.662, 2.781, 10.029], [-0.059, 3.647, 10.766], [1.601, 0.991, 10.767], [-1.542, 0.902, 10.804], [0.043, 1.808, 12.224], [-1.452, 4.525, 13.016], [0.12, 3.329, 13.813], [-3.254, 2.241, 14.454], [-0.067, 2.273, 15.671], [3.147, 2.278, 16.735], [-3.213, 2.309, 17.753], [-0.015, 2.386, 19.02], [3.175, 2.411, 20.101]]}, "structure_relaxed_in_r2scan": {"lattice_angstrom": [[4.783, 2.761, 0.0], [-4.783, 2.761, 0.0], [-1.271, -0.716, 34.32]], "species": ["In", "Y", "In", "Y", "N", "Ga", "N", "N", "Ga", "N", "Ga", "Ga", "Ga", "Ga", "N", "N", "N", "Ga", "Ga", "Ga", "N", "N", "N", "Ga", "Ga", "Ga", "N", "N", "N", "Ga", "Ga", "Ga", "N", "N", "N", "Ga", "Ga", "Ga", "N", "N", "N", "Ga", "Ga", "Ga", "N", "N", "N", "Ga", "Ga", "Ga", "N", "N", "N", "Y", "Y", "N", "In", "Y", "In", "Y", "In", "Y"], "cartesian_positions_angstrom": [[-1.979, 3.034, -13.312], [1.264, 2.977, -11.814], [4.556, 3.025, -10.784], [-1.735, 2.872, -10.279], [0.274, 3.763, -10.024], [0.114, 3.727, -8.091], [-1.585, 2.766, -7.618], [1.624, 2.772, -7.404], [-1.562, 0.82, -8.162], [0.003, 5.514, -7.379], [-3.316, 3.76, -8.159], [-1.599, 2.76, -5.578], [-0.001, -0.001, -5.464], [1.603, 2.761, -5.476], [-3.172, 3.674, -4.873], [3.19, 3.702, -4.869], [-0.014, 3.667, -4.876], [-3.188, 3.682, -2.917], [3.188, 3.682, -2.917], [0.0, 3.682, -2.917], [-1.594, 2.761, -2.277], [0.0, 0.0, -2.277], [1.594, 2.761, -2.277], [-1.594, 2.761, -0.32], [0.0, 0.0, -0.32], [1.594, 2.761, -0.32], [-3.188, 3.682, 0.32], [3.188, 3.682, 0.32], [0.0, 3.682, 0.32], [-3.188, 3.682, 2.277], [3.188, 3.682, 2.277], [0.0, 3.682, 2.277], [-1.594, 2.761, 2.917], [0.0, 0.0, 2.917], [1.594, 2.761, 2.917], [-1.595, 2.765, 4.869], [-0.0, 0.002, 4.868], [1.592, 2.765, 4.87], [-3.191, 3.686, 5.506], [3.19, 3.685, 5.503], [-0.002, 3.684, 5.511], [-1.588, 0.928, 7.452], [-0.005, 3.684, 7.465], [1.587, 0.929, 7.456], [1.603, 2.776, 8.087], [0.001, 5.523, 8.099], [-1.611, 2.765, 8.094], [0.004, 5.464, 10.052], [1.661, 2.819, 10.031], [-1.67, 2.804, 10.043], [-0.023, 3.642, 10.703], [1.569, 0.982, 10.749], [-1.55, 0.932, 10.775], [0.017, 1.902, 12.221], [-1.446, 4.649, 13.655], [0.204, 3.318, 13.921], [-3.132, 2.148, 14.536], [-0.021, 2.13, 15.723], [3.161, 2.175, 16.959], [-3.256, 2.199, 17.881], [-0.096, 2.274, 19.095], [3.1, 2.288, 20.269]]}}], "notes_on_the_results": {"notes": ["in cells 1 and 2 one or more of the contact's atoms have at least four N neighbours, as in their nitride, which the mixed layer's thickness can miss; the barrier is that of this reacted interface", "in 1 of its 2 cells the two crystals have mixed, so the interface isn't abrupt: the barrier there is that of the mixed layer found, and not of the contact's own crystal and face, and the interface energy includes the heat of that reaction, as far as this thin cell and short search let it go", "the search could add or remove atoms at the chemical potentials given, as if from a reservoir, and the interface energy includes what that gained; had the two crystals been their only source, with pure elements left over, the same cells would give 1.07 J/m², or less if those elements reacted in turn"]}, "run_times": ["structure search with the learned potential PET-MAD, 2 runs (62 to 109 atoms): 360 to 503 s each on 16 vCPUs (AMD EPYC).", "r²SCAN relaxation in our DFT code, 2 runs (62 to 109 atoms): 159 to 216 s each on 16 vCPUs (AMD EPYC, Intel Xeon).", "r²SCAN single point in our DFT code (109 atoms): 355 s on 16 vCPUs (AMD EPYC).", "r²SCAN single point in our DFT code (62 atoms): 51 s on 16 vCPUs (AMD EPYC)."]}